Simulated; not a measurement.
{"formula": "YAl3", "space_group": "P6_3/mmc", "property": "electric field gradients and quadrupole couplings", "method": {"name": "r²SCAN", "program": "dft", "known_error": "In our tests on 74 crystals, 83 quadrupole couplings of various elements lay typically 10% from the measured ones, and within 25% four times in five, though small ones can be far off."}, "notes": ["The gradients are for atoms at rest. Vzz is the tensor's principal value of largest size. A coupling is the size of eQVzz/h, for the isotope's tabulated quadrupole moment Q (Stone, IAEA, INDC(NDS)-0833, 2021)."], "caution": "Some of these results are doubtful; see the notes after them.", "values": {"sites": {"Y": {"Vzz_1e21_V_per_m2": 1.96, "asymmetry": 0.0}, "Al": {"Vzz_1e21_V_per_m2": 0.21, "asymmetry": 0.68, "Vzz_axis": "along c", "isotope": "27Al", "quadrupole_coupling_size_MHz": 0.745, "highest_NQR_line_MHz": 0.208}}}, "structure": {"cell": {"a": 6.287, "c": 4.589}, "sites": [["Y", "2c", "1/3", "2/3", 0.25], ["Al", "6h", 0.8553, 0.7106, 0.25]], "relaxed_in": "r²SCAN", "starting_structure": "a calculated one from the Materials Project"}, "ground_state": {"method": "r²SCAN", "program": "dft", "energy_above_hull_meV_per_atom": 0, "magnetic_order": "none"}, "notes_on_the_results": {"notes": ["By Löwdin's projections, Al's p orbital along the axis of Vzz holds 0.70 electrons, and the two across it 0.74 each on average. These counts move charge from anions to cations, so they compare only between sites with like neighbours, and to about 0.03 electron. So small an imbalance says little about the gradient.", "At Y, a coarser mesh of k-points may change the gradient by up to a quarter, or by 0.04 × 10²¹ V/m² where it is small."]}, "run_times": {"this_property": ["r²SCAN single point with electric field gradients (8 atoms, 3,042 k-points): 6 s on 16 vCPUs (Intel Xeon).", "r²SCAN single point with electric field gradients (8 atoms, 1,400 k-points): 9 s on 4 vCPUs (Intel Xeon).", "r²SCAN single point (8 atoms, 704 k-points): 8 s on 4 vCPUs (Intel Xeon).", "Together these used 2.7 vCPU-minutes."]}}